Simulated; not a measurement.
{"formula": "Co3Ge", "space_group": "P6_3/mmc", "property": "magnetic ground state among collinear orders", "method": {"name": "r²SCAN", "program": "dft", "known_error": "On metals of V to Ni other than oxides and halides in our tests, it told rightly whether a magnet has a net moment or is an antiferromagnet in 82 of 96, made strong magnets' net moments 14% too large on average, and gave moments to 13 of 22 that have no magnetic order. Its competing phases and elements may have used any of our builds. Put on one zero, their energies agreed within 0.13 meV per atom in nine of ten, but about one magnetic run in fifty ended in another state."}, "notes": ["The moments are spins alone, and a site's is that within a sphere whose radius is about 0.4 of its atom's shortest bond.", "Moments that are too large can reverse the polarisation's sign, as they do in iron.", "r²SCAN puts the magnetic metals Cr, Fe and Co too low in energy beside many of their compounds, so one that has been made can seem unstable, most of all where that element is among its competing phases.", "In our tests r²SCAN made most magnetic metals' net moments too large, a few by over half. A weak moment can be several times too large, and even a large one may not be real."], "caution": "Some of these results are doubtful; see the notes after them.", "structure": {"cell": {"a": 5.019, "c": 4.137}, "sites": [["Co", "6h", 0.8337, 0.6674, 0.25], ["Ge", "2c", "1/3", "2/3", 0.25]], "relaxed_in": "r²SCAN", "starting_structure": "a calculated one from the Open Quantum Materials Database"}, "values": {"magnetic_order": "ferromagnetic", "kind_of_order_is_decided_in_this_method": false, "net_moment_μB_per_formula_unit": 4.36, "magnetisation_T": 1.13, "site_moments_μB": {"Co": 1.56, "Ge": -0.06}, "spin_polarisation_at_fermi_level_percent": -52, "list_of_orders": [{"order": "parallel spins", "energy_meV_per_magnetic_atom": 0}, {"order": "spins opposed in 1/6 of the Co–Co pairs at 2.52 Å and 4/9 at 3.56 Å", "energy_meV_per_magnetic_atom": 25}, {"order": "spins opposed in 1/4 of the Co–Co pairs at 2.52 Å and half at 3.56 Å", "energy_meV_per_magnetic_atom": 32}, {"order": "spins opposed in 1/3 of the Co–Co pairs at 2.52 Å and 5/9 at 3.56 Å", "energy_meV_per_magnetic_atom": 49}]}, "ground_state": {"method": "r²SCAN", "program": "dft", "energy_above_hull_meV_per_atom": 117}, "notes_on_the_results": {"notes": ["By their coarse meshes of k-points, the list's energies can be several meV off.", "The polarisation is averaged over about 0.1 eV, and is negative since it favours the minority spin.", "Another structure of this formula, one built by analogy with a form of Fe₃Ge, in space group Fm-3m, lies 83 meV per atom below the crystal.", "The magnetic order is undecided, since the lowest states are too close to rank with confidence. One of them has opposed spins and no net moment, and the values are for another.", "This is the lowest state found from 11 collinear starts. The list's distances and energies, per Co, are from rougher runs with fewer k-points, on the structure relaxed from parallel spins. With the two compared states relaxed and with the full k-points, the best other state lies 1.4 meV per Co higher. The list leaves out further states, from +88 up.", "The best other state, which lay at +25 meV per Co in the rougher runs, has relaxed into a structure that differs from the ground state's by a strain of up to 2.6% and shifts of up to 0.11 Å. A start with parallel spins that is relaxed from there reaches no clearly lower form."]}}